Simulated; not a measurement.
{"material": "amorphous SiO₂/largely crystalline HfO₂ with an oxide layer of 50% B and 50% P", "family": "dipole layers between amorphous silica and largely crystalline hafnia", "design": {"dopant": "P", "codopant": "B", "share": 50}, "added_cations_1e14_per_cm2": {"B": 3.63, "P": 3.63}, "method": "Learned potentials made this structure. NEP89 quenched the two films, and PET-MAD relaxed them, and then, with every mass set to 25 u, melted the middle of the stack at 5000 K, held it at 3200 K for 4.5 ps, cooled it to 1400 K in 9 ps and then to 100 K, and relaxed it. r²SCAN at 500 eV (PAW, Γ point, dipole correction) then relaxed it for up to 12 steps, towards 0.12 eV/Å. Atoms tagged 0 stayed where the potentials put them, and those tagged 2 moved as one body. The undoped stacks' and crystalline oxides' values were calculated beforehand in the DFT code, with the same PAW files. A threshold shift is the vacuum step of a blank, which is the same stack with a layer of HfO₂, less this stack's. In trials with P alone, no chain of bonds joined the silica to the hafnia in 3 of 16 cells. The shift of such a cell is that of two separate faces with the oxide between them, and not of a bonded gate stack.", "check_against_measurements": "This method missed its check: for six elements, differences between mean shifts were 0.32 V off, where 0.25 was allowed and predicting no change gives 0.44. That supports a large change's direction, and not its size. The other quantities are unchecked. No measured shift was compared for B. No measured shift was compared for P.", "limits": "There is no silicon channel, gate metal or fixed charge, and the layer was put at the interface by hand. The potentials have no explicit long-range electrostatics. PET-MAD's energies favour large dipoles more than r²SCAN's do, so it probably exaggerates differences between layers. The slab's free faces can set its gap. The melt's height is fixed by an assumed volume for each oxide, which the added thickness mostly repeats.", "note": "This is one small glass. Its step scatters from glass to glass by 0.6 to 1.2 V, depending on the layer, so only the mean of many is a prediction. A state's shares are as the DFT code divides it among the atoms, and another division would give other shares.", "zero_of_the_shifts": "The blank only adds HfO₂ to HfO₂, which should shift nothing, yet its vacuum step lies 0.26 ± 0.05 V from that of the stack with no layer, for an unknown cause. So the zero of these shifts is unsure by about that much, and those from the blank were mostly more negative than the measured ones.", "threshold_shift_of_all_cells_V": {"mean": -0.343, "standard_error": 0.113, "cells": 126, "mean_from_the_stack_with_no_layer": -0.078}, "r2SCAN": {"vacuum_step_hafnia_less_silica_eV": -0.255, "slab_gap_eV": 4.122, "highest_filled_state_shares": {"O": 0.94, "Si": 0.0, "Hf": 0.06, "P": 0.0, "B": 0.0}, "lowest_empty_state_shares": {"O": 0.38, "Si": 0.0, "Hf": 0.61, "P": 0.0, "B": 0.0}, "threshold_shift_V": -1.6, "largest_force_left_eV_per_angstrom": 0.09, "dopants": {"B": {"effective_coordination_number": 3.18, "oxygen_bond_angstrom": 1.397, "share_of_its_oxygens_on_Si": 0.17, "share_of_its_oxygens_on_Hf": 0.67}, "P": {"effective_coordination_number": 3.96, "oxygen_bond_angstrom": 1.535, "share_of_its_oxygens_on_Si": 0.06, "share_of_its_oxygens_on_Hf": 0.81}}, "Si_O_Si_bridges": 44, "oxygens_on_one_Si": 8, "O_O_bonds": 0}, "structure_from_the_learned_potentials": {"cell_angstrom": [10.5, 10.5, 29.0], "elements": "O O O O O O O O O O Si O O Si O Si O Si Si Si O O Si O Si Si O O O O O O O O O Si Si Si Si O O O O Si Si Si Si O O O O O O Si O Si Si Si O Si Si O O O Si O O O O O O O Hf O O Hf O O O Hf Hf O Hf O Hf Hf Hf Hf O Hf O O Hf O O O Hf Hf Hf O O O O O O O O O O O O Hf Hf O Hf Hf O O O Hf O O Hf O O O O O Hf O O O O O O Hf O O Hf O O O O Hf P B O P B O O O O O O B O O O O B P O O O O O P", "tags": "000000101001100110010111001110000001011111110011010100101011101010111111111211222211112211212122112222211112221211221211111121212122122122112222111111111111111111111111", "positions_angstrom": [[5.554, 1.892, 5.987], [6.562, 4.452, 5.479], [10.26, 9.547, 7.425], [0.335, 1.472, 8.543], [4.855, 10.169, 7.352], [3.696, 0.195, 5.011], [8.057, 4.045, 9.646], [0.95, 10.071, 5.098], [9.652, 8.38, 11.796], [6.982, 8.707, 7.453], [5.445, 3.518, 6.282], [3.476, 7.956, 13.547], [4.558, 1.112, 10.959], [2.313, 3.588, 5.915], [0.058, 5.784, 7.69], [3.396, 7.618, 9.345], [2.159, 5.395, 12.547], [0.138, 5.9, 6.076], [1.889, 1.726, 8.147], [4.986, 8.03, 13.031], [4.656, 7.613, 8.257], [1.98, 7.359, 8.605], [1.997, 4.995, 14.136], [6.988, 4.74, 11.944], [2.177, 0.62, 5.471], [10.296, 10.442, 8.753], [9.428, 5.443, 11.561], [1.965, 1.71, 14.677], [8.786, 2.801, 11.914], [8.821, 9.131, 5.394], [3.919, 3.954, 5.824], [5.776, 3.847, 7.871], [0.394, 7.495, 5.726], [2.238, 0.575, 7.08], [6.264, 9.827, 5.211], [4.681, 10.006, 10.671], [7.304, 8.705, 5.839], [3.334, 2.187, 10.864], [0.765, 6.334, 9.007], [0.708, 9.851, 10.042], [9.769, 0.414, 12.183], [5.984, 5.595, 9.709], [3.458, 9.087, 10.098], [2.624, 5.184, 11.019], [7.601, 5.665, 5.922], [6.919, 4.729, 8.675], [8.78, 1.488, 12.894], [5.05, 9.483, 12.165], [7.612, 5.646, 7.544], [3.494, 6.442, 10.457], [9.173, 5.46, 5.475], [2.372, 1.872, 12.182], [2.057, 3.175, 7.463], [10.387, 9.056, 5.882], [8.934, 10.273, 9.696], [5.102, 0.3, 5.868], [6.425, 6.066, 11.193], [5.566, 8.991, 8.217], [1.359, 5.16, 9.979], [9.874, 9.811, 11.021], [8.374, 4.196, 11.273], [7.103, 7.134, 5.384], [5.355, 6.737, 12.181], [1.957, 2.213, 5.049], [9.204, 6.997, 11.055], [1.336, 4.87, 5.565], [5.887, 9.636, 9.669], [7.6, 7.157, 10.932], [3.504, 3.79, 10.887], [10.046, 7.119, 9.692], [2.706, 1.699, 9.495], [7.29, 0.854, 13.107], [3.598, 2.688, 15.905], [9.913, 1.486, 18.192], [8.393, 6.951, 20.419], [1.375, 7.105, 22.457], [2.922, 3.074, 19.145], [5.973, 5.733, 16.54], [8.374, 5.74, 23.932], [10.125, 4.44, 23.561], [4.877, 1.856, 22.46], [4.877, 5.737, 23.929], [10.213, 6.026, 19.754], [7.075, 1.802, 17.853], [8.511, 3.066, 18.497], [5.803, 0.017, 14.05], [6.623, 9.689, 23.559], [6.628, 4.444, 23.559], [3.74, 9.726, 15.218], [6.1, 10.031, 20.13], [6.623, 8.217, 22.167], [1.47, 7.054, 20.193], [1.374, 1.855, 22.461], [2.117, 7.762, 17.087], [1.374, 8.545, 23.982], [8.373, 0.487, 23.936], [3.347, 7.415, 19.162], [9.858, 0.374, 19.968], [10.123, 9.691, 23.56], [3.126, 2.966, 22.175], [10.125, 2.967, 22.173], [8.372, 8.546, 23.979], [4.878, 3.297, 23.986], [1.252, 1.198, 20.266], [8.656, 4.564, 19.779], [4.891, 6.298, 20.078], [0.739, 4.372, 18.976], [4.871, 0.487, 23.931], [10.125, 8.216, 22.169], [3.125, 8.218, 22.169], [0.641, 0.548, 16.411], [8.374, 7.105, 22.454], [3.081, 1.012, 19.437], [7.114, 7.997, 16.396], [4.874, 7.105, 22.455], [3.126, 4.44, 23.562], [4.918, 1.203, 20.238], [1.376, 5.736, 23.93], [1.877, 6.232, 15.186], [6.817, 5.69, 19.932], [9.732, 7.011, 18.112], [10.337, 9.697, 18.213], [8.492, 8.488, 18.012], [2.926, 5.447, 18.311], [8.376, 3.298, 23.986], [4.731, 8.739, 20.178], [10.122, 5.688, 21.974], [3.272, 1.142, 17.302], [8.375, 1.854, 22.461], [8.531, 1.8, 20.304], [1.374, 3.294, 23.989], [3.117, 0.439, 21.975], [8.175, 9.589, 19.726], [3.125, 5.69, 21.975], [10.12, 0.438, 21.976], [2.378, 9.835, 16.747], [4.874, 8.545, 23.983], [6.622, 0.439, 21.975], [0.086, 2.731, 15.581], [2.767, 9.583, 18.737], [1.372, 0.486, 23.934], [6.626, 5.689, 21.972], [6.628, 2.967, 22.172], [3.123, 9.692, 23.56], [2.716, 1.122, 13.494], [2.881, 9.047, 14.244], [8.242, 10.291, 16.825], [2.147, 4.149, 18.389], [1.891, 7.429, 15.783], [1.693, 8.614, 15.002], [9.299, 3.585, 16.771], [6.634, 4.329, 18.343], [6.109, 0.742, 15.861], [5.165, 3.522, 16.659], [4.204, 1.44, 13.891], [10.354, 0.383, 17.488], [6.048, 8.556, 14.111], [3.281, 4.114, 14.568], [4.682, 7.662, 17.422], [6.096, 10.058, 18.069], [5.904, 4.494, 17.197], [6.076, 7.18, 17.137], [1.94, 3.524, 16.918], [6.863, 7.146, 18.509], [2.449, 10.143, 13.237], [0.641, 4.141, 14.355], [9.379, 1.871, 14.331], [6.907, 0.48, 17.143]]}, "structure_after_r2SCAN": {"cell_angstrom": [10.5, 10.5, 29.0], "elements": "O O O O O O O O O O Si O O Si O Si O Si Si Si O O Si O Si Si O O O O O O O O O Si Si Si Si O O O O Si Si Si Si O O O O O O Si O Si Si Si O Si Si O O O Si O O O O O O O Hf O O Hf O O O Hf Hf O Hf O Hf Hf Hf Hf O Hf O O Hf O O O Hf Hf Hf O O O O O O O O O O O O Hf Hf O Hf Hf O O O Hf O O Hf O O O O O Hf O O O O O O Hf O O Hf O O O O Hf P B O P B O O O O O O B O O O O B P O O O O O P", "tags": "000000101001100110010111001110000001011111110011010100101011101010111111111211222211112211212122112222211112221211221211111121212122122122112222111111111111111111111111", "positions_angstrom": [[5.554, 1.892, 5.987], [6.562, 4.452, 5.479], [10.26, 9.547, 7.425], [0.335, 1.472, 8.543], [4.855, 10.169, 7.352], [3.696, 0.195, 5.011], [8.069, 4.038, 9.62], [0.95, 10.071, 5.098], [9.687, 8.379, 11.792], [6.982, 8.707, 7.453], [5.445, 3.518, 6.282], [3.61, 8.022, 13.57], [4.645, 1.117, 10.877], [2.313, 3.588, 5.915], [0.058, 5.784, 7.69], [3.408, 7.636, 9.347], [2.372, 5.398, 12.544], [0.138, 5.9, 6.076], [1.889, 1.726, 8.147], [5.105, 8.032, 13.026], [4.656, 7.613, 8.257], [1.988, 7.374, 8.611], [2.317, 5.029, 14.15], [7.032, 4.716, 11.928], [2.177, 0.62, 5.471], [10.296, 10.442, 8.753], [9.462, 5.436, 11.542], [2.308, 1.859, 14.687], [8.862, 2.787, 11.842], [8.821, 9.131, 5.394], [3.919, 3.954, 5.824], [5.776, 3.847, 7.871], [0.394, 7.495, 5.726], [2.238, 0.575, 7.08], [6.264, 9.827, 5.211], [4.752, 10.001, 10.673], [7.304, 8.705, 5.839], [3.418, 2.188, 10.816], [0.787, 6.333, 9.008], [0.74, 9.825, 10.004], [9.91, 0.425, 12.167], [6.004, 5.598, 9.712], [3.505, 9.093, 10.121], [2.71, 5.184, 10.99], [7.601, 5.665, 5.922], [6.919, 4.729, 8.675], [8.896, 1.498, 12.846], [5.168, 9.485, 12.155], [7.612, 5.646, 7.544], [3.552, 6.45, 10.427], [9.173, 5.46, 5.475], [2.554, 1.898, 12.196], [2.057, 3.175, 7.463], [10.387, 9.056, 5.882], [8.961, 10.279, 9.724], [5.102, 0.3, 5.868], [6.465, 6.048, 11.195], [5.566, 8.991, 8.217], [1.401, 5.179, 9.994], [9.935, 9.803, 11.019], [8.416, 4.188, 11.242], [7.103, 7.134, 5.384], [5.393, 6.722, 12.172], [1.957, 2.213, 5.049], [9.234, 6.994, 11.054], [1.336, 4.87, 5.565], [5.937, 9.609, 9.66], [7.631, 7.148, 10.933], [3.578, 3.792, 10.786], [10.065, 7.118, 9.686], [2.703, 1.677, 9.497], [7.437, 0.824, 13.063], [3.954, 2.79, 15.938], [10.35, 1.46, 18.242], [8.953, 6.905, 20.428], [1.967, 7.001, 22.469], [3.532, 3.071, 19.207], [6.472, 5.702, 16.561], [8.967, 5.636, 23.944], [10.717, 4.336, 23.573], [5.469, 1.752, 22.472], [5.469, 5.633, 23.941], [10.779, 6.018, 19.778], [7.57, 1.782, 17.755], [8.973, 3.022, 18.533], [5.99, -0.029, 14.079], [7.215, 9.585, 23.571], [7.22, 4.34, 23.572], [3.992, 9.791, 15.227], [6.728, 10.071, 20.101], [7.216, 8.113, 22.179], [2.027, 7.048, 20.222], [1.966, 1.751, 22.473], [2.634, 7.743, 17.101], [1.966, 8.441, 23.994], [8.965, 0.383, 23.948], [3.919, 7.476, 19.22], [10.461, 0.316, 19.963], [10.715, 9.587, 23.572], [3.718, 2.862, 22.187], [10.717, 2.863, 22.185], [8.964, 8.442, 23.991], [5.47, 3.193, 23.998], [1.832, 1.168, 20.258], [9.198, 4.55, 19.746], [5.497, 6.446, 20.211], [1.374, 4.408, 19.103], [5.464, 0.383, 23.943], [10.717, 8.112, 22.182], [3.717, 8.114, 22.181], [0.935, 0.714, 16.282], [8.966, 7.001, 22.466], [3.662, 0.995, 19.458], [7.621, 7.957, 16.332], [5.466, 7.001, 22.467], [3.718, 4.336, 23.574], [5.529, 1.218, 20.223], [1.968, 5.632, 23.942], [2.205, 6.277, 15.181], [7.371, 5.687, 19.947], [10.319, 7.022, 18.118], [10.981, 9.727, 18.044], [9.061, 8.455, 17.933], [3.59, 5.476, 18.471], [8.968, 3.194, 23.998], [5.294, 8.89, 20.124], [10.714, 5.584, 21.986], [3.626, 1.145, 17.31], [8.967, 1.75, 22.473], [9.071, 1.694, 20.328], [1.966, 3.19, 24.001], [3.71, 0.335, 21.987], [8.83, 9.52, 19.651], [3.717, 5.586, 21.987], [10.713, 0.334, 21.988], [2.649, 9.857, 16.853], [5.467, 8.441, 23.995], [7.214, 0.335, 21.987], [0.342, 2.69, 15.455], [3.249, 9.565, 18.769], [1.964, 0.382, 23.946], [7.219, 5.585, 21.984], [7.22, 2.863, 22.184], [3.716, 9.588, 23.572], [2.976, 1.182, 13.507], [3.07, 9.12, 14.301], [8.85, 10.315, 16.76], [2.777, 4.198, 18.508], [2.264, 7.446, 15.829], [1.934, 8.663, 15.122], [9.758, 3.549, 16.823], [7.062, 4.294, 18.391], [6.633, 0.619, 15.812], [5.603, 3.515, 16.651], [4.489, 1.439, 13.796], [10.716, 0.443, 17.389], [6.229, 8.505, 14.069], [3.637, 4.18, 14.548], [5.238, 7.66, 17.464], [6.746, 9.986, 18.029], [6.357, 4.465, 17.225], [6.61, 7.153, 17.13], [2.525, 3.686, 17.02], [7.454, 7.105, 18.468], [2.601, 10.216, 13.317], [0.966, 4.18, 14.385], [9.519, 1.957, 14.255], [7.471, 0.44, 17.077]]}, "run_times": ["melt and quench of 2 cells with the learned potential PET-MAD, 64 runs (168 atoms): 2,124 to 6,098 s each on 4 vCPUs (AMD EPYC, Intel Xeon).", "r²SCAN relaxation, 128 runs (168 atoms): 118 to 1,279 s each on 16 vCPUs (AMD EPYC, Intel Xeon).", "HSE06 single point, 4 runs (168 atoms): 417 to 1,063 s each on 16 vCPUs (AMD EPYC, Intel Xeon)."]}